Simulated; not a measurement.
{"formula": "Tl2CdSnCl6", "space_group": "R-3", "property": "spin–orbit splittings at the band edges", "method": {"name": "r²SCAN with spin–orbit coupling", "program": "dft", "known_error": "In our tests on 11 semiconductors with no atom heavier than tellurium, r²SCAN's split-off energies were typically 5% under the measured ones (in Carrier and Wei, arXiv:cond-mat/0403409), while its gaps are usually too narrow, and its spin splittings have had only one test against measurement (Sakano et al., arXiv:1205.3005)."}, "notes": ["The bands, and so the gap, were made self-consistent with spin–orbit coupling, with no atom moved.", "The crystal has an inversion, which with time reversal keeps every level twofold, so no band's spins are split.", "Coordinates of k are in the reciprocal axes of the conventional cell.", "The remaining notes are on the crystal's structure and ground state.", "Without spin–orbit coupling, the gap in r²SCAN+rVV10 of a halide of Tl or Pb is typically about 10% too narrow."], "caution": "The crystal's structure or ground state is in some doubt; see the notes after the results.", "values": {"r²SCAN_gap_without_the_coupling_eV": 2.6, "r²SCAN_gap_with_the_coupling_eV": 2.56, "valence_top_at": "zone-boundary point k = (0, 0.5, 1)", "conduction_bottom_at": "zone-boundary point k = (0.5, 0, 0.5)", "valence_spin_splitting_meV": 0, "valence_spin_splitting_coefficient_α_eV_Å": 0, "conduction_spin_splitting_meV": 0, "conduction_spin_splitting_coefficient_α_eV_Å": 0}, "structure": {"cell": {"a": 7.581, "c": 17.45}, "sites": [["Tl", "6c", 0, 0, 0.2373], ["Cd", "3a", 0, 0, 0], ["Sn", "3b", 0, 0, 0.5], ["Cl", "18f", 0.02, 0.4281, 0.7515]], "relaxed_in": "r²SCAN+rVV10", "starting_structure": "a calculated one from the Alexandria database"}, "ground_state": {"method": "r²SCAN+rVV10", "program": "dft", "energy_above_hull_meV_per_atom": 49, "magnetic_order": "none"}, "notes_on_the_results": {"notes": ["Without the coupling, neither edge is a threefold level that lies clear of the other bands, so no split-off energy is given.", "The remaining notes are on the crystal's structure and ground state.", "The crystal's relaxation moved far from the starting structure.", "The crystal's relaxation began in space group R3 with 10 atoms in the primitive cell, and ended within 0.03 Å of the higher symmetry of space group R-3."]}, "run_times": {"this_property": ["r²SCAN single point, 2 runs (10 atoms): 8 s (5×5×5 k-mesh) and 11 s (50 k-points) on 4 vCPUs.", "r²SCAN single point with band energies, 2 runs (10 atoms, 50 k-points): 14 s (bands at 42 k-points) and 16 s (bands at 29 k-points) on 4 vCPUs.", "r²SCAN+SOC single point with band energies (10 atoms, 50 k-points, with a search for the band edges over many further k-points): 20 s on 16 vCPUs (Intel Xeon).", "Together these used 8.6 vCPU-minutes."]}}